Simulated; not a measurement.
{"formula": "Co2N", "space_group": "P-31m", "property": "altermagnetism and spin splitting", "method": {"name": "r²SCAN", "program": "dft", "known_error": "Its classing of a given order agreed with a second analysis for all 137 antiferromagnets in our tests, so it is as sure as the calculated order and structure."}, "notes": ["The remaining notes are on the crystal's structure and ground state.", "r²SCAN can give a metal moments that are too large, or that the real one lacks, and can choose the wrong order.", "r²SCAN puts the magnetic metals Cr, Fe and Co too low in energy beside many of their compounds, so this crystal's energy above the hull may be too high."], "caution": "The crystal's structure or ground state is in some doubt; see the notes after the results.", "structure": {"cell": {"a": 4.651, "c": 4.342}, "sites": [["Co", "6k", 0.3332, 0, 0.2448], ["N", "1a", 0, 0, 0], ["N", "2d", "1/3", "2/3", 0.5]], "relaxed_in": "r²SCAN", "starting_structure": "a calculated one from the Open Quantum Materials Database"}, "values": {"is_altermagnet": false, "largest_spin_moment_within_a_sphere_μB": 0.98}, "ground_state": {"method": "r²SCAN", "program": "dft", "energy_above_hull_meV_per_atom": 208, "magnetic_order": "antiferromagnetic"}, "notes_on_the_results": {"notes": ["In the calculated order, spins are parallel out to 2.69 Å, and opposed in all of the Co–Co pairs at 2.70 Å and in none at 3.76 Å. The real crystal's pattern can be another.", "It isn't an altermagnet, since a translation takes one spin's atoms to the other's, which makes the two spins' bands the same at every k-point. None of the orders that were searched is one.", "The remaining notes are on the crystal's structure and ground state.", "Another structure of this formula, a measured one (COD 1528414) in space group Pnnm, lies 11 meV per atom below the crystal."]}}